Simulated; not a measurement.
{"material": "Co(0001) on Pt₂Si(112) (ThH₂ structure)", "family": "metal films on silicides and a germanide", "design": {"metal": "Co(0001)", "substrate": "Pt2Si(112)"}, "interface": "Co(0001) on Pt₂Si(112) (ThH₂ structure)", "metal_structure": "hcp", "model": "A clean film on a clean face, at 0 K. It is strained to a common cell with at least six of its atoms to a layer, and never to a smaller one or a multiple of that, even where the two lattices match, so it usually meets the face at many different sites. The work of adhesion is the work to part them, or twice the metal's surface energy if that is less. The contact angle follows from it by the Young–Dupré equation.", "method": "r²SCAN+rVV10 with PAW at 450 eV, in the DFT code. The learned potential PET-MAD searched for the face's reconstruction and the film's placing, and DFT relaxed the lowest that it found, with the ceramic's lower half held and the film's outer layers rigid. There is no dipole correction. Each material's crystal and surface energy, and an insulator's band edges, were calculated once beforehand, and aren't among this design's timed runs.", "check_against_measurements": {"summary": "No measurement of wetting was found for these crystals, so the values are unchecked. On insulating oxides and halides, the same method's changes were 0.73 J/m² off, against 0.84 for predicting none.", "properties": {}}, "known_limit": "The work to part is the strained film's, while the metal's surface energy is the unstrained one. The contact angle, the cap on the work of adhesion and any interface energy therefore mix the two, and may be biased where the strain changes the film's area by over 5%, as it does in this cell. The size of that bias wasn't calculated.", "warnings": ["The pair was screened for reactions by a potential with no spin, which can miss this metal's."], "work_of_adhesion_J_per_m2": 3.5, "work_to_part_J_per_m2": 3.5, "work_to_part_before_sides_relax_J_per_m2": 3.78, "work_to_part_by_PET_MAD_J_per_m2": 3.59, "given_back_as_sides_relax_J_per_m2": {"film": 0.17, "ceramic": 0.1}, "contact_angle_degrees": 68, "metal_surface_energy_J_per_m2": 2.55, "ceramic_surface_energy_mean_of_both_faces_J_per_m2": 1.81, "first_layer_above_highest_ceramic_atom_angstrom": 2.05, "first_layer_to_nearest_ceramic_atom": {"Co–Si": {"least_angstrom": 2.27, "mean_angstrom": 2.82, "film_atoms": 20, "film_atoms_near_the_least": 8, "near_means_within_angstrom": 0.35}, "Co–Pt": {"least_angstrom": 2.45, "mean_angstrom": 2.62, "film_atoms": 20, "film_atoms_near_the_least": 16, "near_means_within_angstrom": 0.35}}, "in_the_top_angstrom_of_a_cell_of_the_bare_face": "1 Si and 2 Pt", "area_angstrom2": 113.2, "film_principal_strains": [0.0693, 0.0059], "angle_as_laid_between_film_shortest_in_plane_bond_and_face_shortest_repeat_degrees": 12.8, "k_mesh": [4, 2, 1], "crystals": ["Pt₂Si is indexed in I4/mmm, with a = 3.935 Å, c = 5.933 Å, as DFT relaxed it. It started from the Crystallography Open Database's entry 1539010, which PET-MAD relaxed first."], "structure_relaxed_by_PET_MAD": {"cell_angstrom": [[-5.564, 4.067, 0.0], [-11.129, -12.201, 0.0], [0.0, 0.0, 27.014]], "elements": ["Si", "Si", "Si", "Si", "Si", "Pt", "Pt", "Pt", "Pt", "Pt", "Pt", "Pt", "Pt", "Pt", "Pt", "Si", "Si", "Si", "Si", "Si", "Pt", "Pt", "Pt", "Pt", "Pt", "Pt", "Pt", "Pt", "Pt", "Pt", "Si", "Si", "Si", "Si", "Si", "Pt", "Pt", "Pt", "Pt", "Pt", "Pt", "Pt", "Pt", "Pt", "Pt", "Pt", "Pt", "Pt", "Pt", "Pt", "Pt", "Pt", "Pt", "Pt", "Pt", "Si", "Si", "Si", "Si", "Si", "Pt", "Pt", "Pt", "Pt", "Pt", "Pt", "Pt", "Pt", "Pt", "Pt", "Si", "Si", "Si", "Si", "Si", "Co", "Co", "Co", "Co", "Co", "Co", "Co", "Co", "Co", "Co", "Co", "Co", "Co", "Co", "Co", "Co", "Co", "Co", "Co", "Co", "Co", "Co", "Co", "Co", "Co", "Co", "Co", "Co", "Co", "Co", "Co", "Co", "Co", "Co", "Co", "Co", "Co", "Co", "Co", "Co", "Co", "Co", "Co", "Co", "Co", "Co", "Co", "Co", "Co", "Co", "Co", "Co", "Co", "Co", "Co", "Co", "Co", "Co", "Co", "Co", "Co", "Co", "Co", "Co", "Co", "Co", "Co", "Co", "Co", "Co", "Co", "Co", "Co", "Co", "Co", "Co", "Co", "Co", "Co", "Co"], "positions_angstrom": [[-13.914, -5.712, 5.5], [-8.349, -1.645, 5.5], [-8.349, -5.712, 5.5], [-13.914, -9.779, 5.5], [-2.785, -1.645, 5.5], [-15.258, -7.745, 5.642], [-9.694, -3.678, 5.642], [-9.694, -7.745, 5.642], [-4.129, 0.389, 5.642], [-4.129, -3.678, 5.642], [-12.572, -7.745, 5.645], [-7.008, -3.678, 5.645], [-12.572, -3.678, 5.645], [-1.443, 0.389, 5.645], [-7.008, 0.389, 5.645], [-11.13, -7.744, 7.542], [-5.566, -3.677, 7.542], [-11.13, -3.677, 7.542], [-11.13, -11.811, 7.542], [-5.566, 0.39, 7.542], [-12.516, -5.711, 7.583], [-6.951, -1.644, 7.583], [-6.951, -5.711, 7.583], [-12.516, -9.778, 7.583], [-6.951, 2.423, 7.583], [-9.744, -9.777, 7.583], [-9.744, -1.644, 7.583], [-9.744, -5.71, 7.583], [-4.179, 2.424, 7.583], [-4.179, -1.644, 7.583], [-13.911, -5.71, 9.574], [-8.346, -1.643, 9.574], [-8.346, -5.71, 9.574], [-13.911, -9.777, 9.574], [-2.782, -1.643, 9.574], [-15.302, -7.743, 9.574], [-9.738, -3.676, 9.574], [-9.738, -7.743, 9.574], [-4.173, 0.391, 9.574], [-4.173, -3.676, 9.574], [-12.52, -7.743, 9.574], [-6.955, -3.676, 9.574], [-12.52, -3.676, 9.574], [-1.391, 0.391, 9.574], [-6.955, 0.391, 9.574], [-12.551, -5.707, 11.596], [-6.946, -1.614, 11.512], [-6.969, -5.687, 11.639], [-12.535, -9.779, 11.637], [-6.946, 2.365, 11.596], [-9.748, -9.721, 11.591], [-9.734, -1.669, 11.624], [-9.75, -5.743, 11.516], [-4.16, 2.421, 11.639], [-4.144, -1.647, 11.592], [-11.144, -7.727, 11.643], [-5.577, -3.664, 11.596], [-11.115, -3.692, 11.6], [-11.13, -11.811, 11.614], [-5.545, 0.376, 11.644], [-15.301, -7.623, 13.553], [-9.701, -3.982, 13.574], [-9.71, -7.567, 13.622], [-4.149, 0.326, 13.61], [-4.226, -3.633, 13.573], [-12.543, -7.692, 13.602], [-6.961, -3.372, 13.573], [-12.448, -3.724, 13.578], [-1.378, 0.27, 13.568], [-6.972, 0.191, 13.627], [-14.011, -5.582, 13.778], [-8.806, -1.733, 13.891], [-7.82, -5.602, 13.962], [-13.904, -9.785, 13.788], [-2.679, -1.77, 13.765], [-13.451, -6.563, 15.747], [-11.508, -4.874, 15.714], [-9.571, -3.178, 15.882], [-7.496, -1.669, 15.68], [-5.601, -0.013, 15.779], [-3.776, 1.644, 15.762], [-12.945, -8.99, 15.76], [-11.086, -7.353, 15.763], [-9.254, -5.741, 15.652], [-7.05, -4.168, 15.877], [-5.165, -2.489, 15.714], [-3.184, -0.793, 15.754], [-12.307, -11.312, 15.898], [-10.336, -9.834, 15.636], [-8.391, -8.193, 15.754], [-6.512, -6.523, 15.763], [-4.566, -4.927, 15.747], [-8.268, 0.852, 15.749], [-6.359, 2.465, 15.625], [-15.472, -8.218, 15.883], [-13.941, -7.926, 17.652], [-12.012, -6.268, 17.619], [-10.073, -4.668, 17.638], [-8.062, -3.0, 17.638], [-6.125, -1.383, 17.632], [-4.229, 0.236, 17.667], [-13.455, -10.329, 17.651], [-11.423, -8.76, 17.602], [-9.542, -7.105, 17.6], [-7.638, -5.535, 17.637], [-5.572, -3.822, 17.649], [-3.693, -2.19, 17.614], [-1.702, -0.607, 17.619], [-10.843, -11.125, 17.646], [-8.957, -9.537, 17.608], [-12.54, -3.856, 17.633], [-10.665, -2.171, 17.652], [-8.651, -0.62, 17.61], [-6.741, 1.047, 17.582], [-4.85, 2.612, 17.637], [-13.486, -6.525, 19.51], [-11.538, -4.898, 19.51], [-9.591, -3.271, 19.51], [-7.643, -1.644, 19.51], [-5.696, -0.018, 19.51], [-3.748, 1.609, 19.51], [-12.93, -8.965, 19.51], [-10.982, -7.338, 19.51], [-9.034, -5.711, 19.51], [-7.087, -4.085, 19.51], [-5.139, -2.458, 19.51], [-3.192, -0.831, 19.51], [-12.373, -11.405, 19.51], [-10.426, -9.778, 19.51], [-8.478, -8.152, 19.51], [-6.53, -6.525, 19.51], [-4.583, -4.898, 19.51], [-8.2, 0.796, 19.51], [-6.252, 2.423, 19.51], [-15.434, -8.152, 19.51], [-13.95, -7.88, 21.514], [-12.002, -6.254, 21.514], [-10.055, -4.627, 21.514], [-8.107, -3.0, 21.514], [-6.16, -1.373, 21.514], [-4.212, 0.254, 21.514], [-13.393, -10.321, 21.514], [-11.446, -8.694, 21.514], [-9.498, -7.067, 21.514], [-7.551, -5.44, 21.514], [-5.603, -3.813, 21.514], [-3.656, -2.187, 21.514], [-1.708, -0.56, 21.514], [-10.889, -11.134, 21.514], [-8.942, -9.507, 21.514], [-12.559, -3.813, 21.514], [-10.611, -2.187, 21.514], [-8.664, -0.56, 21.514], [-6.716, 1.067, 21.514], [-4.768, 2.694, 21.514]]}, "structure_relaxed_by_DFT": {"cell_angstrom": [[-5.564, 4.067, 0.0], [-11.129, -12.201, 0.0], [0.0, 0.0, 27.014]], "elements": ["Si", "Si", "Si", "Si", "Si", "Pt", "Pt", "Pt", "Pt", "Pt", "Pt", "Pt", "Pt", "Pt", "Pt", "Si", "Si", "Si", "Si", "Si", "Pt", "Pt", "Pt", "Pt", "Pt", "Pt", "Pt", "Pt", "Pt", "Pt", "Si", "Si", "Si", "Si", "Si", "Pt", "Pt", "Pt", "Pt", "Pt", "Pt", "Pt", "Pt", "Pt", "Pt", "Pt", "Pt", "Pt", "Pt", "Pt", "Pt", "Pt", "Pt", "Pt", "Pt", "Si", "Si", "Si", "Si", "Si", "Pt", "Pt", "Pt", "Pt", "Pt", "Pt", "Pt", "Pt", "Pt", "Pt", "Si", "Si", "Si", "Si", "Si", "Co", "Co", "Co", "Co", "Co", "Co", "Co", "Co", "Co", "Co", "Co", "Co", "Co", "Co", "Co", "Co", "Co", "Co", "Co", "Co", "Co", "Co", "Co", "Co", "Co", "Co", "Co", "Co", "Co", "Co", "Co", "Co", "Co", "Co", "Co", "Co", "Co", "Co", "Co", "Co", "Co", "Co", "Co", "Co", "Co", "Co", "Co", "Co", "Co", "Co", "Co", "Co", "Co", "Co", "Co", "Co", "Co", "Co", "Co", "Co", "Co", "Co", "Co", "Co", "Co", "Co", "Co", "Co", "Co", "Co", "Co", "Co", "Co", "Co", "Co", "Co", "Co", "Co", "Co", "Co"], "positions_angstrom": [[-13.914, -5.712, 5.5], [-8.349, -1.645, 5.5], [-8.349, -5.712, 5.5], [-13.914, -9.779, 5.5], [-2.785, -1.645, 5.5], [-15.258, -7.745, 5.642], [-9.694, -3.678, 5.642], [-9.694, -7.745, 5.642], [-4.129, 0.389, 5.642], [-4.129, -3.678, 5.642], [-12.572, -7.745, 5.645], [-7.008, -3.678, 5.645], [-12.572, -3.678, 5.645], [-1.443, 0.389, 5.645], [-7.008, 0.389, 5.645], [-11.13, -7.744, 7.542], [-5.566, -3.677, 7.542], [-11.13, -3.677, 7.542], [-11.13, -11.811, 7.542], [-5.566, 0.39, 7.542], [-12.516, -5.711, 7.583], [-6.951, -1.644, 7.583], [-6.951, -5.711, 7.583], [-12.516, -9.778, 7.583], [-6.951, 2.423, 7.583], [-9.744, -9.777, 7.583], [-9.744, -1.644, 7.583], [-9.744, -5.71, 7.583], [-4.179, 2.424, 7.583], [-4.179, -1.644, 7.583], [-13.911, -5.71, 9.574], [-8.346, -1.643, 9.574], [-8.346, -5.71, 9.574], [-13.911, -9.777, 9.574], [-2.782, -1.643, 9.574], [-15.302, -7.743, 9.574], [-9.738, -3.676, 9.574], [-9.738, -7.743, 9.574], [-4.173, 0.391, 9.574], [-4.173, -3.676, 9.574], [-12.52, -7.743, 9.574], [-6.955, -3.676, 9.574], [-12.52, -3.676, 9.574], [-1.391, 0.391, 9.574], [-6.955, 0.391, 9.574], [-12.526, -5.711, 11.575], [-6.966, -1.608, 11.553], [-6.948, -5.684, 11.584], [-12.526, -9.787, 11.613], [-6.955, 2.387, 11.582], [-9.736, -9.742, 11.583], [-9.749, -1.664, 11.576], [-9.729, -5.733, 11.555], [-4.164, 2.426, 11.608], [-4.164, -1.63, 11.577], [-11.128, -7.741, 11.606], [-5.579, -3.647, 11.577], [-11.121, -3.695, 11.584], [-11.129, -11.813, 11.616], [-5.557, 0.391, 11.614], [-15.28, -7.674, 13.561], [-9.738, -3.852, 13.578], [-9.716, -7.642, 13.608], [-4.149, 0.364, 13.589], [-4.205, -3.651, 13.535], [-12.528, -7.701, 13.567], [-6.978, -3.481, 13.567], [-12.496, -3.69, 13.556], [-1.396, 0.301, 13.58], [-6.955, 0.28, 13.622], [-13.946, -5.635, 13.686], [-8.618, -1.68, 13.71], [-8.096, -5.655, 13.714], [-13.901, -9.789, 13.711], [-2.743, -1.729, 13.684], [-13.463, -6.602, 15.769], [-11.528, -4.899, 15.657], [-9.541, -3.154, 15.934], [-7.471, -1.62, 15.696], [-5.61, -0.026, 15.804], [-3.774, 1.636, 15.822], [-13.01, -8.975, 15.761], [-11.077, -7.413, 15.78], [-9.184, -5.76, 15.708], [-7.111, -4.201, 15.907], [-5.152, -2.499, 15.658], [-3.17, -0.778, 15.78], [-12.268, -11.251, 15.943], [-10.348, -9.758, 15.519], [-8.446, -8.203, 15.814], [-6.55, -6.502, 15.78], [-4.573, -4.931, 15.751], [-8.275, 0.797, 15.794], [-6.294, 2.422, 15.5], [-15.498, -8.208, 15.947], [-13.977, -8.002, 17.73], [-12.034, -6.357, 17.676], [-10.112, -4.71, 17.677], [-8.115, -3.086, 17.757], [-6.164, -1.479, 17.713], [-4.239, 0.134, 17.73], [-13.494, -10.428, 17.753], [-11.485, -8.873, 17.62], [-9.574, -7.213, 17.688], [-7.685, -5.582, 17.703], [-5.621, -3.895, 17.679], [-3.707, -2.267, 17.676], [-1.708, -0.675, 17.668], [-10.902, -11.238, 17.791], [-9.006, -9.637, 17.65], [-12.591, -3.95, 17.683], [-10.715, -2.269, 17.74], [-8.711, -0.686, 17.657], [-6.782, 0.948, 17.64], [-4.899, 2.551, 17.694], [-13.465, -6.498, 19.688], [-11.517, -4.871, 19.688], [-9.57, -3.244, 19.688], [-7.622, -1.617, 19.688], [-5.675, 0.01, 19.688], [-3.727, 1.636, 19.688], [-12.908, -8.938, 19.688], [-10.961, -7.311, 19.688], [-9.014, -5.684, 19.688], [-7.066, -4.057, 19.688], [-5.118, -2.43, 19.688], [-3.171, -0.804, 19.688], [-12.352, -11.378, 19.688], [-10.404, -9.751, 19.688], [-8.457, -8.124, 19.688], [-6.51, -6.498, 19.688], [-4.562, -4.871, 19.688], [-8.179, 0.823, 19.688], [-6.231, 2.45, 19.688], [-15.412, -8.124, 19.688], [-13.929, -7.853, 21.692], [-11.981, -6.226, 21.692], [-10.034, -4.6, 21.692], [-8.086, -2.973, 21.692], [-6.139, -1.346, 21.692], [-4.191, 0.281, 21.692], [-13.372, -10.293, 21.692], [-11.425, -8.667, 21.692], [-9.477, -7.04, 21.692], [-7.53, -5.413, 21.692], [-5.582, -3.786, 21.692], [-3.635, -2.159, 21.692], [-1.687, -0.533, 21.692], [-10.868, -11.107, 21.692], [-8.921, -9.48, 21.692], [-12.538, -3.786, 21.692], [-10.59, -2.159, 21.692], [-8.642, -0.533, 21.692], [-6.695, 1.094, 21.692], [-4.748, 2.721, 21.692]]}, "run_times": ["search of a film's placings with PET-MAD (155 atoms): 152 s on 16 vCPUs (AMD EPYC).", "r²SCAN+rVV10 relaxation of a slab (155 atoms): 1,418 s on 60 vCPUs (Intel Xeon).", "r²SCAN+rVV10 relaxation of a slab, 4 runs (75 to 80 atoms): 54 to 3,494 s each on 16 vCPUs (AMD EPYC)."]}